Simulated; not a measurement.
{"property": "formation energy and charge levels of a defect in a 2D semiconductor or insulator", "host": "monolayer WSe₂ (2H) under 2% biaxial compression", "formula": "WSe2", "defect": "Cl on a site of Se", "symbol": "Cl_Se", "series": ["Atoms on a site of Se, in monolayer WSe₂ under 2% biaxial compression, with what is put in changing", "Cl_Se in monolayer WSe₂, with the biaxial strain changing"], "method": "Plane-wave PAW DFT in our DFT code, on a free-standing monolayer that repeats only in its plane, with no symmetry and no vibrations. r²SCAN+rVV10 made 57 rough relaxations in a cell of 48 sites at one k-point, from different sites, remade bonds, random moves and net spins, and from the lowest neutral shapes among 120 relaxations in the learned potential PET-MAD and in another. r²SCAN+rVV10 relaxed the lowest few at each charge in the main cell of 108 sites at Γ, and HSE06, which has no dispersion here, relaxed the lowest few of those, and each charge's shape at the next. r²SCAN+rVV10 also tried HSE06's lowest. rev-vdW-DF2 relaxed only r²SCAN+rVV10's lowest, or failing that HSE06's. Each of these three functionals has its own lattice, which is strained and held. Forces were brought under 0.025 eV/Å. The charges from −2 to +2 were tried. The screened hybrid is a single point on HSE06's structure. It is r²SCAN with a share of exact exchange that follows the sheet's calculated screening, from 7% at short range to 100% at long range. Spin–orbit coupling is only in the values that name it, which are single points with any moment along the normal. Each listed charge's lowest state in the main cell was tested by our DFT code's search for lower electronic states. A charged cell is corrected to a lone defect by our own form of the dielectric-slab correction (after Komsa and others, Phys. Rev. X 4, 031044), with r²SCAN+rVV10's static polarisabilities and the far atoms' potentials.", "lab_check_and_known_error": "This kind missed its lab check for levels, sites and ionisation energies, and passed it for the type of doping. The levels were measured by tunnelling in Mo and W dichalcogenides on substrates, while these sheets are free, and are themselves uncertain by 0.1 to 0.35 eV. With spin–orbit shifts added, HSE06's one-electron levels missed 21 measured depths by 0.30 eV on average (14% of the gap, against a mark of 10%), mostly by being shallower, and ordered 87% of clearly different pairs rightly. Its charge transition levels missed 12 by 0.29 eV (15%), the screened hybrid's by 0.27 (14%), and both ordered only 55% rightly. HSE06 had the measured type of doping in 24 of 26 cases, and the site, shape or spin in 10 of 14, some of them measured on thicker crystals, and two hosts' ionisation energies missed by 3% on average. Before doubtful measurements were set aside those were 25 of 29, 10 of 15 and, for three hosts, 6%. No formation energy was checked against a measurement. In r²SCAN+rVV10, and mostly in Mo and W dichalcogenides, a cell about twice as large moved formation energies and levels by 0.02 eV on average (under 1% of the mean energy or gap), though a shallow carrier's can move by 0.2. In that functional VASP repeated 49 formation energies to 0.02 eV on average (0.7% of their mean size), and 99 levels to under 0.01 eV (0.3% of the gap). In 59 cases from across this kind, a search with three times the starts found an HSE06 state that was over 0.1 eV lower (4% of a typical gap) at 10 of 195 charges, by up to 0.85 eV, though at none in a Mo or W dichalcogenide.", "definitions": "A defect counts as named while its guests stay near their sites and no other atom leaves its own by most of a bond. Other defects of the same atoms, such as swaps, weren't searched in full. Charge transition levels are thermodynamic, between the lowest shapes and spins found at each charge, and include the weakly screened energy of charging a sheet in vacuum. Of the band gaps, only the screened hybrid's and G₀W₀'s have that energy too, so a level just beyond another method's edge (a negative depth) can be inside a free sheet's gap. The screened hybrid's depths can be a few tenths of an eV too large, as its gap is mostly wider than G₀W₀'s and lacks spin–orbit coupling. A substrate or a dielectric would narrow the gap, and make donors and acceptors shallower. A carrier spreads over the cell if its mean weight on the outer half of the atoms is over 60% of that on all. A charge that is only such a carrier isn't counted, and a method that doesn't hold a charge has no value for its levels. A defect that is positive at mid-gap acts as a donor, and one that is negative as an acceptor, while a neutral one may still be a deep trap. There two charges are given where a level lies within 0.1 eV, and a neutral defect's spread carrier counts as given up. The screening length is 2π times the in-plane polarisability. One-electron levels are Kohn–Sham eigenvalues above that method's valence band, aligned by the far atoms with no charge correction. They're among the ten bands on either side of the last filled one, less those that spread over the cell. Without spin or spin–orbit coupling each holds two electrons. HSE06's solid reservoirs have r²SCAN+rVV10's cells, which are scaled to its own minimum unless they hold layers, chains or molecules. In a limit that is rich in one of the host's elements, the monolayer sets the other's, and no further compound is considered. A method in which the monolayer is unstable against its elements has no such limits. Heights count from the bent sheet, and nearest atoms are in Å from the defect's middle, with z along the normal. Moments are Hirshfeld's. A small v is a vacancy.", "notes": ["At the charge +2, r²SCAN+rVV10 didn't hold a further hole at the defect.", "In HSE06 the level to the charge -2 lies well inside the conduction band, and isn't listed."], "host_values": {"lattice_constants_Å": {"HSE06": [3.221], "r²SCAN+rVV10": [3.233], "rev-vdW-DF2": [3.238]}, "bonds_in_HSE06_Å": {"W–Se": [2.51]}, "band_gap_eV": {"HSE06": 2.15, "screened hybrid": 2.67, "r²SCAN+rVV10": 1.77, "rev-vdW-DF2": 1.55, "r²SCAN+rVV10 with spin–orbit coupling": 1.42}, "valence_band_from_the_vacuum_eV": {"HSE06": -5.4, "screened hybrid": -5.7, "r²SCAN+rVV10": -5.26, "rev-vdW-DF2": -5.24, "r²SCAN+rVV10 with spin–orbit coupling": -5.03}, "static_screening_length_in_r²SCAN+rVV10_Å": 43.5, "formation_energy_eV_per_formula_unit": {"HSE06": -1.9, "r²SCAN+rVV10": -1.58, "rev-vdW-DF2": -1.44}}, "formation_energy_when_neutral_eV": {"from Cl₂ gas and solid Se (P3_121)": {"HSE06": 1.46, "r²SCAN+rVV10": 1.04, "rev-vdW-DF2": 0.97}, "on the two limits": "They are lower bounds, since a guest's own compounds with the host's elements may form first, which can raise them by several eV.", "W-rich, with Cl from Cl₂ gas": {"HSE06": 0.51, "r²SCAN+rVV10": 0.25, "rev-vdW-DF2": 0.25}, "Se-rich, with Cl from Cl₂ gas": {"HSE06": 1.46, "r²SCAN+rVV10": 1.04, "rev-vdW-DF2": 0.97}}, "charge_with_the_Fermi_level_at_mid_gap": {"HSE06": "+1", "screened hybrid": "+1", "r²SCAN+rVV10": "+1", "rev-vdW-DF2": "+1"}, "charges_stable_within_the_gap": {"HSE06": [1, 0, -1], "screened hybrid": [1, 0, -1]}, "charge_transition_levels": [{"transition": "(+1/0)", "from_the_vacuum_eV": {"HSE06": -4.0, "screened hybrid": -4.05, "r²SCAN+rVV10": -4.08, "rev-vdW-DF2": -4.2, "r²SCAN+rVV10 with spin–orbit coupling": -4.09}, "above_the_valence_band_eV": {"HSE06": 1.4, "screened hybrid": 1.65, "r²SCAN+rVV10": 1.19, "rev-vdW-DF2": 1.04, "r²SCAN+rVV10 with spin–orbit coupling": 0.93}, "below_the_conduction_band_eV": {"HSE06": 0.75, "screened hybrid": 1.01, "r²SCAN+rVV10": 0.58, "rev-vdW-DF2": 0.51, "r²SCAN+rVV10 with spin–orbit coupling": 0.49}}, {"transition": "(0/-1)", "from_the_vacuum_eV": {"HSE06": -3.44, "screened hybrid": -3.55, "r²SCAN+rVV10": -3.63, "rev-vdW-DF2": -3.77, "r²SCAN+rVV10 with spin–orbit coupling": -3.63}, "above_the_valence_band_eV": {"HSE06": 1.97, "screened hybrid": 2.15, "r²SCAN+rVV10": 1.63, "rev-vdW-DF2": 1.47, "r²SCAN+rVV10 with spin–orbit coupling": 1.4}, "below_the_conduction_band_eV": {"HSE06": 0.18, "screened hybrid": 0.51, "r²SCAN+rVV10": 0.13, "rev-vdW-DF2": 0.08, "r²SCAN+rVV10 with spin–orbit coupling": 0.02}}], "agreement_of_the_methods": "HSE06, r²SCAN+rVV10 and rev-vdW-DF2 agree on the sign of the formation energy from the elements, and span 0.49 eV, or 34% of the largest. HSE06, screened hybrid, r²SCAN+rVV10 and rev-vdW-DF2 agree on its charge at mid-gap. From the vacuum, the 4 functionals' (+1/0) levels span 0.20 eV, or 9% of HSE06's gap. From the vacuum, the 4 functionals' (0/-1) levels span 0.33 eV, or 15% of HSE06's gap.", "states": [{"charge": 1, "method": "HSE06", "net_spin_μB": 0, "structure": "One Cl lies 0.13 Å inwards from a site of Se, with 3 W at 2.44 Å.", "Bader_charges_e": ["Cl -0.57"], "one_electron_levels_in_the_gap_eV": {"HSE06": ["2.00 (×2): empty, 53% on W, 42% on Se"], "r²SCAN+rVV10 with spin–orbit coupling": ["1.26 (×2): empty"]}, "charge_correction_eV": 0.77, "nearest_atoms": ["Cl 0.00 0.00 1.55", "W 0.00 -1.87 -0.02", "W -1.62 0.93 -0.02", "W 1.61 0.93 -0.02", "Se -1.61 2.78 1.68", "Se 1.61 -2.78 1.68", "Se 3.21 0.00 1.68", "Se 1.61 2.78 1.68", "Se -3.21 0.00 1.68", "Se -1.61 -2.78 1.68", "Se 0.00 0.00 -1.70"]}, {"charge": 0, "method": "HSE06", "net_spin_μB": 1, "structure": "One Cl lies 0.07 Å outwards and 0.18 Å sideways from a site of Se, with 3 W at 2.47 (×2) and 2.81 Å.", "largest_moments_μB": ["W 0.60", "Cl 0.11", "W 0.07", "W 0.07"], "Bader_charges_e": ["Cl -0.59"], "one_electron_levels_in_the_gap_eV": {"HSE06": ["1.08: up, filled, 61% on W, 27% on Se, 12% on Cl"], "r²SCAN+rVV10 with spin–orbit coupling": ["1.05: filled"]}, "nearest_atoms": ["Cl 0.00 0.00 1.76", "W -1.59 0.76 0.03", "W 1.59 0.76 0.03", "W 0.00 -2.09 -0.12", "Se -1.62 2.62 1.70", "Se 1.62 2.62 1.70", "Se 1.58 -2.95 1.65", "Se -1.58 -2.95 1.65", "Se 3.21 -0.19 1.69", "Se -3.21 -0.19 1.69", "Se 0.00 -0.17 -1.69"], "next_states_found": [{"higher_by_eV": {"HSE06": 0.09}, "net_spin_μB": 1, "structure": "One Cl lies 0.05 Å outwards from a site of Se, with 3 W at 2.48 Å."}]}, {"charge": -1, "method": "HSE06", "net_spin_μB": 0, "structure": "One Cl lies 0.26 Å outwards from a site of Se, with 3 W at 2.56 Å.", "Bader_charges_e": ["Cl -0.58"], "one_electron_levels_in_the_gap_eV": {"HSE06": ["1.16: filled, 58% on W, 35% on Se, 7% on Cl"], "r²SCAN+rVV10 with spin–orbit coupling": ["0.81 (×2): filled"]}, "charge_correction_eV": 0.78, "nearest_atoms": ["Cl 0.00 0.00 1.92", "W 1.43 0.83 -0.02", "W -0.01 -1.66 -0.02", "W -1.44 0.83 -0.02", "Se 1.57 -2.76 1.66", "Se -1.61 2.74 1.66", "Se 3.17 0.02 1.66", "Se 1.60 2.74 1.66", "Se -3.18 0.02 1.66", "Se -1.58 -2.76 1.66", "Se 0.00 0.00 -1.91"], "next_states_found": [{"higher_by_eV": {"HSE06": 0.01}, "net_spin_μB": 0, "structure": "One Cl lies 0.43 Å outwards and 0.27 Å sideways from a site of Se, with 3 W at 2.58 (×2) and 3.05 Å."}, {"higher_by_eV": {"HSE06": 0.27}, "net_spin_μB": 2, "structure": "One Cl lies 0.26 Å outwards and 0.13 Å sideways from a site of Se, with 3 W at 2.54 (×2) and 2.87 Å."}]}], "lowest_neutral_shapes_of_the_search": [{"method": "r²SCAN+rVV10, roughly, in the small cell", "above_the_lowest_eV": 0.0, "net_spin_μB": 1, "structure": "One Cl lies 0.06 Å sideways from a site of Se, with 3 W at 2.47 and 2.50 (×2) Å."}, {"method": "r²SCAN+rVV10, roughly, in the small cell", "above_the_lowest_eV": 0.01, "net_spin_μB": 1, "structure": "One Cl lies 0.05 Å outwards and 0.15 Å sideways from a site of Se, with 3 W at 2.48 (×2) and 2.77 Å."}], "run_times": ["r²SCAN+rVV10 single point in our DFT code (48 atoms): 22 s on 4 vCPUs (AMD EPYC).", "r²SCAN+rVV10 rough relaxations of the search, up to eight in turn, in our DFT code, 16 runs (48 atoms): 34 to 26,629 s each on 4 vCPUs (AMD EPYC, Intel Xeon).", "relaxations with a learned potential, and not DFT (48 atoms): 2 s on one shared H100.", "relaxations with the learned potential PET-MAD, and not DFT (48 atoms): 84 s on 16 vCPUs (AMD EPYC).", "r²SCAN+rVV10 single point in our DFT code, 6 runs (108 atoms): 52 to 271 s each on 16 vCPUs (AMD EPYC, Intel Xeon, Intel Xeon 6975P-C).", "r²SCAN+rVV10 relaxation in our DFT code, 10 runs (108 atoms): 104 to 516 s each on 16 vCPUs (AMD EPYC, AMD EPYC 9755, Intel Xeon).", "HSE06 single point in our DFT code (108 atoms): 206 s on 16 vCPUs (Intel Xeon).", "HSE06 relaxation in our DFT code, 12 runs (108 atoms): 13 to 37 s each on one H100.", "HSE06 search for a lower electronic state in our DFT code, 6 runs (108 atoms): 39 to 62 s each on one H100.", "r²SCAN+rVV10 search for a lower electronic state in our DFT code, 4 runs (108 atoms): 265 to 439 s each on 16 vCPUs (AMD EPYC, Intel Xeon).", "screened hybrid single point in our DFT code (108 atoms): 26 s on one H100.", "screened hybrid single point with a search for a lower electronic state in our DFT code, 4 runs (108 atoms): 52 to 124 s each on one H100.", "rev-vdW-DF2 single point in our DFT code (108 atoms): 39 s on 16 vCPUs (Intel Xeon).", "rev-vdW-DF2 relaxation with a search for a lower electronic state in our DFT code, 4 runs (108 atoms): 69 to 254 s each on 16 vCPUs (AMD EPYC, Intel Xeon).", "r²SCAN+rVV10 spin–orbit single point in our DFT code (108 atoms): 21 s on one H100.", "r²SCAN+rVV10 spin–orbit single point with a search for a lower electronic state in our DFT code, 4 runs (108 atoms): 19 to 52 s each on one H100."]}